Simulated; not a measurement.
{"formula": "Mg4Pt5Cu", "space_group": "P4/mmm", "property": "orbital make-up of the electronic states", "method": {"name": "r²SCAN, with Löwdin's projections of the states", "program": "our DFT code", "known_error": "In our tests on 61 crystals, our DFT code and VASP agreed within 0.05 eV on a centre and 1 point on a share nine times in ten, but another choice of orbitals often changes a share by 10 to 60% of itself, and typically moves a centre by 0.1 eV, or by 0.3 for an early metal's d and 0.7 for a metal's p."}, "notes": ["Our DFT code projects the states on free atoms' orbitals, made orthogonal by Löwdin's method, and our own script averages over energy, so counts and shares are approximate.", "A shell's centre is the mean energy of the middle 80% of its filled states, over all its element's atoms, and its marks are the means around their 10% and 90% points. Its count includes its share of the bonds, so a formally empty shell has one too.", "Energies are from the Fermi level, and states are counted down to −12 eV. A shell may have gaps between its marks, so its centre is a mean and needn't be a level. Weight in a distant band can pull a mark far out, and the centre too.", "Densities of states are of both spins, and are converged to about 5%, except beside narrow peaks and in dips. Those at the Fermi level are averaged over about 0.1 eV, so beside a steep edge they take in its tail.", "These states are calculated without spin–orbit coupling, which would split Pt 5d."], "caution": "Some of these results are doubtful; see the notes after them.", "structure": {"cell": {"a": 2.953, "c": 17.234}, "sites": [["Mg", "2g", 0, 0, 0.1027], ["Mg", "2g", 0, 0, 0.3079], ["Pt", "1c", 0.5, 0.5, 0], ["Pt", "2h", 0.5, 0.5, 0.2047], ["Pt", "2h", 0.5, 0.5, 0.4086], ["Cu", "1b", 0, 0, 0.5]], "relaxed_in": "r²SCAN", "starting_structure": "a calculated one from the Alexandria database"}, "values": {"filled_shells": {"Pt 5d": {"electrons_per_atom": 9.4, "centre_eV": -3.17, "lower_mark_eV": -4.9, "upper_mark_eV": -1.3}, "Cu 3d": {"electrons_per_atom": 9.7, "centre_eV": -2.24, "lower_mark_eV": -4.3, "upper_mark_eV": -0.9}}, "states_at_the_fermi_level_per_eV_per_atom": 0.26, "mean_states_per_eV_per_atom_in_ranges_from_the_fermi_level": {"−1.5 to 0 eV": 0.7, "−0.3 to 0 eV": 0.3, "0 to 0.3 eV": 0.23, "0 to 1.5 eV": 0.25}, "shares_at_the_fermi_level_percent": {"Pt 5d": 38, "Cu 3d": 8, "the rest": 54}, "states_at_the_fermi_level_per_eV_per_atom_of_its_element": {"Pt 5d": 0.2, "Cu 3d": 0.21}}, "ground_state": {"method": "r²SCAN", "program": "our DFT code", "energy_above_hull_meV_per_atom": 20, "magnetic_order": "none"}, "notes_on_the_results": {"notes": ["Within 1.5 eV of the Fermi level the density of states, per eV and atom and averaged over about 0.1 eV, is highest (1.21) at −1.45 eV. Within 1.5 eV of the Fermi level it is lowest (0.20) at +0.60 eV.", "The rest of the states lies in shells that aren't named, such as most elements' outer s, or in no orbital, as between the atoms. At the Fermi level it is so large that the named shells are a poor description. Most metals' empty p shells aren't projected on, so their neighbours' counts and shares take in part of that weight."]}, "run_times": {"this_property": ["Our DFT code, r²SCAN single point with density of states (10 atoms, 432 k-points, 1,936-point k-mesh for the density of states): 22 s on 16 vCPUs (AMD EPYC)."]}}